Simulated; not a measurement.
{"formula": "Co4Nb2O9", "space_group": "P-3c1", "property": "relaxed structure and ground state", "method": {"name": "r²SCAN+D4", "program": "dft", "in_general": "The crystal is relaxed with density functional theory in a plane-wave PAW code, using r²SCAN+D4, with spin. That is r²SCAN, a meta-GGA functional, with the D4 correction for dispersion forces. DFT starts from a learned potential's guess (PET-MAD or PET-OMat) where that lies near the starting structure, and from the starting structure too where the guess goes far. A few collinear magnetic orders are tried wherever a moment survives, and the relaxation keeps the starting symmetry unless such an order lowers it. All this is at 0 K, for perfectly ordered crystals, without zero-point energy, spin–orbit coupling or a Hubbard U. D4 adds an attraction between pairs of atoms, whose strength goes by their elements, their numbers of neighbours and their estimated charges, and a term for triples. For many elements the pairs' strength can change abruptly with the number of neighbours, which put steps of up to 40 meV per atom in the energies of their measured crystals as we scaled the cells. Such steps turned up with Be, Na, Mg, K, Ca, Cr, Mn, Fe, Co, Ni, Rb, Sr, Tc, Ru, Pd, In, Sn, Cs, Ba, Eu, Re, Os, Tl and Pb, though seldom with some of them. Smaller ones, of up to about 7 meV per atom, also turned up with some of the other elements, most often Mo and W."}, "notes": ["The dispersion term of r²SCAN+D4 can change abruptly with an atom's number of neighbours. As we scaled measured crystals' cells, this put steps of up to 9 meV per atom in the energies of some with Co. We didn't check this crystal or its elements' references for such a step. One could make its cell and energy wrong."], "structure": {"cell": {"a": 5.13, "c": 14.066}, "sites": [["Co", "4d", "1/3", "2/3", 0.0149], ["Co", "4d", "1/3", "2/3", 0.3075], ["Nb", "4c", 0, 0, 0.1418], ["O", "6f", 0.2916, 0, 0.25], ["O", "12g", 0.0212, 0.3441, 0.9164]], "relaxed_in": "r²SCAN+D4", "starting_structure": "a measured one from the Crystallography Open Database", "before_relaxation": {"space_group": "P-3c1", "cell": {"a": 5.174, "c": 14.146}, "sites": [["Co", "4d", "1/3", "2/3", 0.0138], ["Co", "4d", "1/3", "2/3", 0.307], ["Nb", "4c", 0, 0, 0.1422], ["O", "6f", 0.2876, 0, 0.25], ["O", "12g", 0.0235, 0.3414, 0.9153]]}}, "values": {"volume_Å3_per_atom": 10.69, "density_g_per_cm3": 5.86, "formation_energy_eV_per_atom": -1.99, "band_gap_eV": 1.02, "least_direct_gap_eV": 1.04, "magnetic_order": "antiferromagnetic", "net_spin_moment_μB_per_formula_unit": 0.0, "largest_atomic_spin_moment_μB": 2.52}, "measured": ["Measured at 297 K: a = 5.174 Å and c = 14.146 Å (Acta Crystallographica E, 2006; COD 2208889). The relaxed volume is 2.2% smaller. In the measured cell, the relaxed fractional coordinates put every atom within 0.03 Å of its measured place."], "notes_on_the_results": {"notes": ["Relaxed Co₄Nb₂O₉: space group P-3c1, 30 atoms in the primitive cell, 10.69 Å³ per atom, 5.86 g/cm³", "Neighbours: Co1 has 6 O (3 at 2.04 and 3 at 2.14 Å) [CoO₆ octahedron, angles 83 to 99°]. Co2 has 6 O (3 at 2.00 and 3 at 2.24 Å) [CoO₆ octahedron, uneven bonds, angles 78 to 105°]. Nb has 6 O (3 at 1.90 and 3 at 2.13 Å) [NbO₆ octahedron, uneven bonds, angles 75 to 103°]. O1 has 2 Co at 2.00 Å and 2 Nb at 2.13 Å. O2 has 1 Nb at 1.90 Å and 3 Co (1 at 2.04, 1 at 2.14 and 1 at 2.24 Å). The shortest Co–Co distance is 2.92 Å, Nb–Nb 3.04 Å and Co–Nb 3.05 Å.", "Formation energy: −1.990 eV per atom, from ferromagnetic fcc Co (space group Fm-3m; r²SCAN+D4 puts this form 26 meV per atom lower than hcp Co), bcc Nb (space group Im-3m) and O₂ molecules.", "Magnetism: antiferromagnetic, with no net moment. Spins are parallel out to 2.92 Å, and opposed in 1/3 of the Co1–Co1 pairs at 2.99 Å and in 1/3 of the Co2–Co2 pairs at 3.38 Å. The spins form (100) layers 1.5 to 3.0 Å apart, two up and two down. The moments within atomic spheres, whose radii are about 0.4 of each atom's shortest bond and so grow with it, are Co1 ±2.52; Co2 ±2.49; O1 ±0.10 and 0.00; O2 ±0.10 and ±0.02 μB.", "This is the lowest state found from 53 collinear starts. On the structure relaxed from parallel spins, rougher runs with fewer k-points give the states these energies in meV per Co, by the share of pairs that are opposed: none of Co1–Co2 at 2.92 Å, none of Co1–Co1 at 2.99 Å, all of Co2–Co2 at 3.37 Å and none of Co1–Co2 at 3.87 Å, −2.7; this order (none of Co1–Co2 at 2.92 Å, 1/3 of Co1–Co1 at 2.99 Å, 1/3 of Co2–Co2 at 3.37 Å and 1/3 of Co1–Co2 at 3.87 Å), −2.2; none of Co1–Co2 at 2.92 Å, 1/3 of Co1–Co1 at 2.99 Å, 2/3 of Co2–Co2 at 3.37 Å and 1/3 of Co1–Co2 at 3.87 Å, −1.1; parallel, 0; all of Co1–Co2 at 2.92 Å, none of Co1–Co1 at 2.99 Å, all of Co2–Co2 at 3.37 Å and all of Co1–Co2 at 3.87 Å, +1.9. With each relaxed and with the full k-points, this state lies 3.5 meV per Co below parallel spins. The order that is lowest in the list ends 0.8 meV per Co above this one. The list leaves out further states, from −0.8 up.", "This order strains the crystal by up to 1.1% and shifts atoms by up to 0.04 Å, which is averaged out in the structure above. Before that averaging, Co2 has 6 O at 1.98 to 2.29 Å.", "Band gap (r²SCAN+D4): 1.02 eV, indirect. The least direct gap is 1.04 eV. That is in the zone of the magnetic cell, which is twice as large as the crystal's primitive cell and folds its bands."]}, "run_times": {"this_calculation": ["The learned potential PET-OMat, first guess at the structure, which DFT may not use (30 atoms): 7 s on 4 vCPUs (Intel Xeon).", "r²SCAN+D4 single point, 12 runs (30 atoms): from 11 s (50 k-points, light settings) to 59 s (50 k-points, spin-polarised, light settings) on 4 vCPUs, summing to 7.0 min.", "r²SCAN+D4 single point, 43 runs (spin-polarised): from 7 s (30 atoms, 50 k-points, light settings) to 89 s (60 atoms, 72 k-points) on 16 vCPUs, summing to 16 min.", "r²SCAN+D4 relaxation, 2 runs (72 k-points, spin-polarised, 7 steps): 17 s (30 atoms) and 1.8 min (60 atoms) on 16 vCPUs (AMD EPYC).", "r²SCAN+D4 single point, 5 runs (30 atoms, 50 k-points, spin-polarised, light settings): 25 to 55 s each on 16 vCPUs, summing to 3.1 min.", "r²SCAN+D4 single point with band energies, 2 runs (60 atoms, 72 k-points, spin-polarised): 63 s (bands at 10 k-points) and 1.9 min (bands at 55 k-points) on 16 vCPUs (AMD EPYC).", "Together these used 6.8 vCPU-hours."]}}